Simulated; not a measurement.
{"formula": "CaH2P2O7", "space_group": "C2/c", "property": "point defect", "of": {"defect": "interstitial Ca"}, "method": {"name": "r²SCAN supercell at one k-point, searched from several starting structures in PBEsol, corrected for its size, and set against HSE06's band edges", "program": "VASP 6.6.1, with our DFT code for the band edges and the permittivity, and pydefect 0.10.1 for the correction"}, "notes": ["Charges from +2 to 0 were calculated, in a supercell of 96 atoms whose images lie 10.9 Å apart. There, at one mean-value k-point, away from Γ, VASP relaxed eight defect structures with PBEsol, and then, with r²SCAN, the best at each charge that the defect held. A relaxation stops, often at its first step in the second functional, once it is predicted to gain under 4 meV more in the first or 8 meV in the second, and that gain is counted. One that runs out of steps may have up to 50 meV left. The size correction (after Kumagai and Oba) uses a static permittivity of 5.0 to 7.0 by axis.", "Only its likeliest places were calculated, so a lower one may have been missed. Only the nearest neighbours are listed, so longer bonds may be left out. HSE06 often makes so wide a gap too narrow, by a few tenths of an eV or, in the widest, by over 2 eV, so levels may lie further from one edge or both than is given, and one just inside the true gap may be missed. The edges' error also passes into the formation energies of charged states, and of those with a shallow or localised carrier.", "The remaining notes are on the crystal's structure and ground state.", "The gap in r²SCAN is typically 20 to 30% too narrow, by our tests."], "caution": "Some of these results are doubtful; see the notes after them.", "structure": {"cell": {"a": 7.355, "b": 8.094, "c": 9.81, "beta": 100.97}, "sites": [["Ca", "4a", 0, 0, 0], ["H", "8f", 0.2138, 0.293, 0.1509], ["P", "8f", 0.1643, 0.3849, 0.6907], ["O", "4e", 0, 0.5252, 0.25], ["O", "8f", 0.0918, 0.24, 0.6049], ["O", "8f", 0.1949, 0.1728, 0.174], ["O", "8f", 0.2433, 0.0206, 0.8755]], "relaxed_in": "r²SCAN", "starting_structure": "a calculated one from the Materials Project"}, "values": {"host_band_gap_eV": 7.7, "stable_charges": [2, 0], "further_charges_may_be_stable": true, "transition_levels": [{"charges": "+2/0", "above_valence_band_eV": 4.85, "below_conduction_band_eV": 2.85}], "formation_energy_with_fermi_level_at_valence_band_top_eV": {"+2": -3.69, "0": 6.01}, "formation_energy_with_fermi_level_in_mid_gap_eV": 4.01, "growth_for_these_energies": {"favours_the_defect": "most", "chemical_potentials_from_elements_at_0_K_eV": {"Ca": -6.51}, "in_equilibrium_with": ["H₂ gas at 1000 K and 1 bar", "solid Ca₂P₂O₇"]}, "opposite_growth": {"chemical_potentials_from_elements_at_0_K_eV": {"Ca": -7.88}, "in_equilibrium_with": ["O₂ gas at 1000 K and 1 bar", "solid H₃PO₄ from the Materials Project", "solid CaH₂P₄O₁₂ from the Materials Project"], "adds_to_formation_energy_eV": 1.37}}, "ground_state": {"method": "r²SCAN", "program": "our DFT code", "energy_above_hull_meV_per_atom": 0, "magnetic_order": "none"}, "notes_on_the_results": {"notes": ["Aligned by the mean electrostatic potential, HSE06's valence-band top lies 0.83 eV below r²SCAN's, and its conduction-band bottom 0.35 eV above r²SCAN's, whose gap is 6.52 eV with the supercell's settings. Unless it is said below, a deep level stays put while those edges move, so its depth changes by that edge's shift.", "The level (+2/0) takes more than one electron at once (negative U), and there the charge +1 lies 1.59 eV higher.", "At a charge of +2, it has 6 O at 2.27 to 2.54 Å, and one H atom has moved 1.4 Å away from it. At a charge of 0, it has 5 O at 2.18 to 2.49 Å and 2 H at 2.25 to 2.59 Å, and one H atom has moved 1.7 Å away from it.", "From its element at 0 K, whatever else that would form, it costs 6.51 eV less.", "No run was made at a negative charge, since the search stops where PBEsol shows no level of the defect's own for more electrons, so such a state isn't ruled out.", "With the Fermi level at the valence-band top, the formation energy is 2.75 eV at a charge of +1. By these runs that charge is never stable.", "H₂ and O₂ are taken as no richer than at 1000 K and 1 bar, and all else is at 0 K. With the Fermi level less than 1.84 eV above the valence-band top its energy is below zero, so it would form until it had pushed the Fermi level back."], "on_the_method": {"known_error": "This sort of defect wasn't checked systematically, but donors' levels deeper than 0.1 eV were 0.4 eV from measured ones on average, and anion vacancies' 0.6 eV; formation energies were 0.5 eV off for Schottky and Frenkel pairs, nearly all in halides, and a like calculation of neutral oxygen vacancies was 0.8 eV off."}}, "run_times": {"this_property": ["Our DFT code, r²SCAN single point (24 atoms, 30 k-points): 14 s on 4 vCPUs (AMD EPYC).", "Our DFT code, HSE06 single point with band energies (24 atoms, 18 k-points, bands at 1 k-point): 42 s on 16 vCPUs (AMD EPYC).", "Our DFT code, r²SCAN single point with band energies (24 atoms, 75 k-points, bands at 4 k-points): 4 s on 16 vCPUs (AMD EPYC).", "Our DFT code, r²SCAN DFPT Γ-point phonons, permittivity and Born charges with their ground state (24 atoms, 30 k-points, further k-points of its own for the field's response): 35 s on 16 vCPUs (AMD EPYC).", "pydefect, finite-size charge corrections, 8 runs: 2 to 3 s each on 4 vCPUs (AMD EPYC), summing to 19 s.", "Its runs, timed or not, include those on the perfect crystal, and any on an element, but not those behind its hull of competing phases."]}}